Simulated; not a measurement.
{"formula": "TlPbPS4", "space_group": "P2_1/m", "property": "relaxed structure and formation energy", "method": {"name": "r²SCAN+rVV10", "program": "dft"}, "notes": ["A learned potential took the relaxation's first steps, and DFT finished it. No distortion of lower symmetry was looked for, except any that an order of spins or orbitals brings, so the crystal may be unstable against one.", "The values with spin–orbit coupling rest on a further run, with no atom moved. All the others leave it out. In our tests on four compounds of Pb, formation energies lay 0.12 eV per atom below measured enthalpies on average without the coupling, and 0.03 below with it.", "The hull is built from a list of measured and predicted phases of these elements, in the same method. Most of those were relaxed by a learned potential and then loosely by DFT, which in a few left the potential's cell as it was.", "Without spin–orbit coupling, which lowers free atoms of Tl, Pb, Bi and Po, the cohesive energy is too high.", "A label such as S1 counts that element's sites, in the structure's order.", "The gap in r²SCAN+rVV10 is typically 20 to 30% too narrow, by our tests.", "With spin–orbit coupling a gap in r²SCAN+rVV10 is usually too narrow, so it needn't be nearer the real one than the gap without."], "values": {"formation_energy_eV_per_atom": -0.554, "energy_above_hull_meV_per_atom": 0, "cohesive_energy_eV_per_atom": 3.6, "band_gap_eV": 2.23, "gap_is_direct": false, "least_direct_gap_eV": 2.33, "density_g_per_cm3": 5.43, "volume_Å3_per_atom": 24.95, "magnetic_order": "none", "formation_energy_with_spin_orbit_eV_per_atom": -0.493, "band_gap_with_spin_orbit_eV": 2.07, "least_direct_gap_with_spin_orbit_eV": 2.14, "dimensions_of_bonding": 3, "is_polar": false, "nearest_neighbours_Å": {"P–S": 2.04, "Pb–S": 2.88, "Tl–S": 3.19}, "neighbours": {"Tl": "8 S at 3.19 to 3.39 Å", "Pb": "8 S at 2.88 to 3.39 Å [1 more S at 3.72 Å]", "P": "4 S (1 at 2.04, 2 at 2.05 and 1 at 2.06 Å)", "S1": "1 P at 2.06 Å, 3 Pb (1 at 2.92 and 2 at 3.39 Å) and 1 Tl at 3.34 Å", "S2": "1 P at 2.04 Å, 1 Pb at 2.88 Å (P–S–Pb 89°) and 3 Tl (1 at 3.32 and 2 at 3.39 Å)", "S3": "1 P at 2.05 Å, 2 Pb at 3.05 and 3.15 Å and 2 Tl at 3.19 and 3.25 Å"}, "shortest_distances_of_other_pairs_Å": {"Pb–P": 3.48, "Tl–P": 3.72}, "lowest_mixture_of_other_formulas": [{"formula": "Pb3P2S8", "space_group": "P2_13", "share_of_atoms": 0.619, "formation_energy_eV_per_atom": -0.54, "structure_is_from": "the Materials Project"}, {"formula": "Tl3PS4", "space_group": "Pnma", "share_of_atoms": 0.381, "formation_energy_eV_per_atom": -0.512, "structure_is_from": "the Materials Project"}], "energy_above_that_mixture_meV_per_atom": -25}, "measured": ["Measured on TlPbPS4 (orthorhombic, Pnma): density 5.405 g/cm³ (X-ray density).", "Measured on TlPPbS4 (Pnma): volume 25.05 Å³/atom (293 K, diffraction)."], "structure": {"cell": {"a": 6.483, "b": 6.576, "c": 8.638, "beta": 108.47}, "sites": [["Tl", "2e", 0.2126, 0.25, 0.4222], ["Pb", "2e", 0.2635, 0.25, 0.9558], ["P", "2e", 0.6941, 0.25, 0.7966], ["S", "2e", 0.8631, 0.25, 0.043], ["S", "2e", 0.8982, 0.25, 0.6596], ["S", "4f", 0.5063, 0.5018, 0.255]], "relaxed_in": "r²SCAN+rVV10", "before_relaxation": {"source": "a calculated one from the Alexandria database", "space_group": "P2_1/m", "cell": {"a": 6.744, "b": 6.621, "c": 8.804, "beta": 107.07}, "sites": [["Tl", "2e", 0.237, 0.25, 0.4326], ["Pb", "2e", 0.2529, 0.25, 0.9519], ["P", "2e", 0.7036, 0.25, 0.806], ["S", "2e", 0.8681, 0.25, 0.0444], ["S", "2e", 0.8963, 0.25, 0.6648], ["S", "4f", 0.4906, 0.5032, 0.241]]}}, "notes_on_the_results": {"notes": ["Through its 8 S, Tl shares faces with 2 Pb, edges with 4 Tl, 2 Pb and 3 P, and corners with 2 Tl, 4 Pb and 2 P. Through its 8 S, Pb shares faces with 2 Tl, edges with 2 Tl, 4 Pb and 4 P, and corners with 4 Tl and 2 Pb. Through its 4 S, P shares edges with 3 Tl and 4 Pb, and corners with 2 Tl.", "The formation energy is relative to hcp Tl, fcc Pb, black P (measured enthalpies usually start from red P or else from white P, which lies higher) and orthorhombic S₈.", "Another structure of this formula, a measured one (COD 2210774) in space group Pnma, lies 1 meV per atom above the crystal, which counts as a tie, and has nearly the same volume.", "No moments survive from a start with parallel spins.", "The band gap is indirect, from a point near k = (0.34, 0.2, 0.23) to the zone-boundary point k = (0.5, 0, −0.5). The least direct gap lies at the zone-boundary point k = (0.5, 0, −0.5). Here k is in the reciprocal axes of the conventional cell."], "on_the_method": {"known_error": "On compounds with a large volume per atom in our tests, it missed measured formation enthalpies by 0.06 eV per atom and volumes by 1.7% on average. Its competing phases and elements may have used any of our builds. Put on one zero, their energies agreed within 0.13 meV per atom in nine of ten, but about one magnetic run in fifty ended in another state."}}, "run_times": {"relaxation_and_ground_state": ["The learned potential PET-MAD, first guess at the structure, which DFT may not use (14 atoms): 5 s on 4 vCPUs (AMD EPYC).", "r²SCAN+rVV10 single point, 2 runs (14 atoms): 8 s (3×3×3 k-mesh) and 23 s (24 k-points, spin-polarised) on 4 vCPUs (Intel Xeon).", "r²SCAN+rVV10 relaxation, 2 runs (14 atoms): 4 s (120 k-points, 2 steps) and 10 s (24 k-points, 10 steps) on 16 vCPUs.", "r²SCAN+rVV10 single point with band energies (14 atoms, 24 k-points, bands at 76 k-points): 12 s on 16 vCPUs (Intel Xeon).", "r²SCAN+rVV10 single point with band energies (14 atoms, 24 k-points, bands at 20 k-points): 17 s on 4 vCPUs (Intel Xeon).", "r²SCAN+rVV10+SOC single point with band energies, 2 runs (14 atoms, 3×3×3 k-mesh): 14 s (bands at 13 k-points) and 19 s (with a search for the band edges over many further k-points) on 16 vCPUs (Intel Xeon).", "Together these used 19 vCPU-minutes."]}}